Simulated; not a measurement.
{"formula": "Hf2PdCu3", "space_group": "P4mm", "property": "optical response and colour of a metal", "method": {"name": "r²SCAN", "program": "dft", "known_error": "In our tests on 21 metals, its reflectance near 633 nm missed the measured one by 4 percentage points in the median, but by 19 to 28 in copper, TiN and AuAl₂, and in an earlier test by 38 in VN."}, "notes": ["The spectrum is that of independent particles, without local fields or spin–orbit coupling. The free electrons' damping isn't calculated, but taken as 0.1 eV. The transitions between bands are smeared by 0.1 eV, and their lifetimes, which would smooth peaks and dips, are left out.", "A reflectance is a flat surface's at normal incidence, and the colour is that of its mirror reflection in daylight. They and ε are means over polarisations. The film is free-standing and has that mean ε, and the sunlight is AM1.5G. The sphere is far smaller than the wavelength, and a value for a range is a mean over photon energy.", "r²SCAN puts the filled d bands of Cu too high, so any transitions from them begin too low, in a true metal by some tenths of an eV. These are the figures of the magnetic order that is given, and can change much with that order. The plasma energy and colour can be far off if the moments are false.", "The lowest plasmon is taken as the first energy at which ε₁ rises through zero with an ε₂ under 2, or under 5 if that zero is sharp. The strongest peak of energy loss can lie far higher. Over 8 eV ε₁ often grazes zero, so the plasmon can be many eV wide, and another zero could have counted. Its energy hasn't been tested against measurement."], "caution": "The crystal's structure or ground state is in some doubt; see the notes after the results.", "structure": {"cell": {"a": 3.338, "c": 8.297}, "sites": [["Hf", "1a", 0, 0, 0], ["Hf", "1b", 0.5, 0.5, 0.4961], ["Pd", "1a", 0, 0, 0.667], ["Cu", "1a", 0, 0, 0.3217], ["Cu", "1b", 0.5, 0.5, 0.1719], ["Cu", "1b", 0.5, 0.5, 0.8353]], "relaxed_in": "r²SCAN", "starting_structure": "a calculated one from the Open Quantum Materials Database"}, "values": {"unscreened_plasma_energy_of_free_electrons_eV": 3.42, "least_unscreened_plasma_energy_over_polarisations_eV": 2.0, "polarisation_of_plasmon_and_onset": "across c", "lowest_plasmon_eV": 11.86, "interband_onset_eV": null, "reflectance_percent": {"450 nm": 47, "550 nm": 48, "633 nm": 47, "650 nm": 46}, "permittivity_at_633_nm": {"ε1": 11, "ε2": 18}, "interband_ε2": {"0.5 eV": 37, "0.75 eV": 23, "1 eV": 22, "1.25 eV": 15, "1.5 eV": 17, "2 eV": 18, "3 eV": 14, "5 eV": 12}, "colour_CIELAB": {"L*": 75, "a*": -1, "b*": 2, "C*": 2}, "sunlight_absorbed_by_an_opaque_piece_percent": 51, "daylight_through_a_10_nm_film_percent": 23, "width_of_hyperbolic_range_eV": 0.0, "absorption_of_a_small_sphere_in_water_um2_per_um3": {"400 to 700 nm": 12, "700 to 1350 nm": 5.7}, "mean_interband_ε2_from_800_to_2500_nm": 22}, "ground_state": {"method": "r²SCAN", "program": "dft", "energy_above_hull_meV_per_atom": 26, "magnetic_order": "ferromagnetic", "kind_of_order_is_decided_in_this_method": false}, "notes_on_the_results": {"notes": ["The free electrons' plasma energy is 3.42 eV (3.9 across c and 2.0 along c). The plasmon is given for light polarised across c, where the crystal conducts best. That polarisation's ε₁ first rises through zero at 0.95 eV, but with an ε₂ of 20 that is too damped to count as a plasmon. The lowest zero that is sharp, or has little loss, is the plasmon at 11.86 eV.", "Up to 8 eV, the mean ε₂ of the transitions between bands has local peaks of 37 at 0.5 eV and 19 at 2.2 eV. For light polarised across c, the ε₂ of the transitions between bands is already over 1 at 0.3 eV, the lowest energy that is looked at, so no onset is given. A clear window, in which it stays under 1 just above the plasmon, is looked for only where the plasmon lies under 5 eV.", "At 633 nm, depending on the polarisation, it reflects 45% across c and 50% along c, a contrast of 6 points by the unrounded values.", "The absorption of a small sphere of it in water has no strong, clear peak between 0.5 and 5 eV, but rises to 43 μm² per μm³ by 5 eV. The sphere's plasmon needs ε₁ near −3.5 and a small ε₂.", "From 4.41 eV to 5.27 eV, ε₁ is negative for one polarisation and positive for another, and that is the widest of several such stretches. But to count as hyperbolic it has to be larger in size than ε₂ in both, and no such range is 0.05 eV wide. Within that stretch it comes nearest at 5.12 eV, where ε is −1.7 + 11i across c and 1.8 + 13i along c.", "The remaining notes are on the crystal's structure and ground state.", "The magnetic order is undecided, since a rougher run with opposed spins, which are slight within the atomic spheres, ended near or below parallel spins and wasn't followed up. DFT often gives a metal weak moments that the real one lacks, so this one's may not be real."]}, "run_times": {"this_property": ["r²SCAN single point with independent-particle optics (6 atoms, 968 k-points, 484-point k-mesh for the optics, 108 bands, k·p interpolation between the k-points, spin-polarised): 2.4 min on 4 vCPUs (AMD EPYC)."]}}